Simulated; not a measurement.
{"material": "amorphous Si₃N₄", "defect": "Pd in place of Si", "method": "These results are calculated by density functional theory, in the hybrid HSE06 unless a key names another functional. The film is modelled by 6 periodic cells, with no surface, which were chosen from 32 for a low energy, a wide gap and few dangling bonds. First learned NEP potentials quenched them from the melt at about 20 K/ps and a chosen density, with springs against gas molecules, and the learned PET-MAD-S 1.6 annealed those. r²SCAN then aged each by keeping whichever of over 100 local disturbances lowered it, and r²SCAN+rVV10 relaxed it to zero stress. Plain r²SCAN then relaxed its atoms once more. Each site is a random Si atom of a cell. The film only relaxes about the defect, and isn't melted or annealed with it, so an impurity that was there during growth may be bonded otherwise. Our plane-wave PAW DFT code relaxed each charge at fixed volume and spin, first in r²SCAN (500 eV) from distorted starts and from the neighbouring charges' structures, and then in HSE06 (450 eV) from the best of those, at Γ. Spin–orbit coupling and zero-point motion are left out. Charged cells have Kumagai and Oba's correction, and vertical levels that of Gake et al., both in our own code, with the film's dielectric constants from perturbation theory in r²SCAN, at Γ in one to three of its cells.", "known_error": "In our tests, mostly on vacancies, H and main-group guests in oxides and nitrides, a site's thermodynamic level in HSE06 moved by 0.05 eV in VASP at the same structures (root mean square), by 0.2 in a cell four times as large, and by 0.2 with 60% more starts, which moved a mean of six sites by 0.1. Most hardly moved, and a few by 1 eV or more. Those starts moved HSE06's vertical levels by 0.4 eV, and formation energies in both HSE06 and r²SCAN by 0.2, apart from two sites in Si₃N₄. Where we compared them, HSE06's gaps of such cells lay from about 1.5 eV under measured ones (SiO₂ and AlN) to about 1 over (Nb₂O₅), so whether a level near an edge is in a real film's gap isn't settled.", "check_against_measurements": "We found no measured level of an identified defect in an amorphous nitride. In HSE06, eleven vertical levels in amorphous oxides were 0.9 eV from measured absorption, photoemission and detrapping energies (root mean square), which misses our bar of 0.6, though an absorption also has the attraction that these leave out. The error in a change was 1.2 eV, against 2.1 for predicting none. HSE06's thermodynamic levels in two silicate glasses failed against redox potentials in melts: under 80% of pairs were in order, and changes were worse than predicting none. A melt compensates each charge and these cells don't, and the errors follow the defect's charge, by about 1 eV for each unit.", "definitions": "A level is the Fermi level at which two relaxed charges are equal in energy, whatever barrier lies between them. A vertical level keeps the atoms of its first charge, and has no attraction between electron and hole. Each method's edges are its own highest filled and lowest empty levels of the same cell with nothing added. They can be tail states, and they and the film's own traps can lie on the miscoordinated atoms that a fast quench leaves. U is the level at which a charge gains an electron less that at which it loses one. It is given only at sites where every carrier is on or beside the defect, and the spin on the Pd changes in both steps with no bond between anions made or broken, so its mean needn't be the difference of the mean levels. A carrier counts as spread if under about half of it lies in a sphere of 15 atoms' volume. So small a cell can't hold a shallow, hydrogen-like state. A state with no unpaired electron is spin-restricted. Each method has its own state of each charge, which is the lowest that it found, except that one with a spread carrier has to be 0.7 eV lower to count, and one with a carrier trapped elsewhere 0.5 eV. Charges that weren't tried can be lower, as the film itself can trap further carriers. A bond is any contact within 0.45 Å of the covalent radii's sum that no third atom bridges at over 80°. Formation energies have the Fermi level at the method's own valence edge, and exchange atoms with fcc Pd and Si. They leave out what the glass itself gained, where undoing the defect shows a gain. If the Pd held all the change, its formal valence would be the charge plus 4. An atom's spin or share is that in its Voronoi cell.", "charges_tried": ["+1", "0", "−1", "−2", "−3"], "charges_left_out_as_too_large_for_the_cell": ["−4"], "site": "1 of 6", "place_angstrom": [4.95, 8.96, 0.35], "bonds_of_the_Si_that_was_there_in_r2scan": "N at 1.68, N at 1.72, N at 1.75, N at 1.76 Å", "the_host_cells_atoms_by_number_of_bonds_in_r2scan": {"N": {"2": 2, "3": 59, "4": 3}, "Si": {"4": 47, "5": 1}}, "structure_before_relaxing_made_from_the_r2scan_host": {"lattice_angstrom": [[10.575, -0.064, 0.261], [-0.064, 10.598, 0.263], [0.263, 0.264, 11.013]], "positions_angstrom": {"N1": [5.86, 10.84, 11.1], "N2": [1.04, 10.21, 10.11], "N3": [1.37, 6.85, 0.72], "N4": [6.43, 2.37, 1.78], "N5": [6.8, 9.66, 8.43], "N6": [8.39, 6.2, 10.45], "N7": [9.11, 1.7, 3.11], "N8": [3.41, 5.21, 10.64], "N9": [2.42, 2.71, 6.55], "N10": [6.67, 8.37, 11.04], "N11": [2.14, 8.82, 8.37], "N12": [4.31, 4.57, 7.54], "N13": [10.57, 7.93, 3.21], "N14": [2.46, 6.14, 8.75], "N15": [5.8, 4.85, 0.33], "N16": [7.61, 4.13, 3.67], "N17": [10.26, 10.36, 1.89], "N18": [6.0, 1.8, 7.98], "N19": [4.03, 0.7, 6.29], "N20": [7.78, 2.88, 6.27], "N21": [1.61, 2.52, 3.01], "N22": [7.38, 2.46, 10.07], "N23": [0.66, 5.0, 5.82], "N24": [8.38, 9.47, 3.97], "N25": [6.26, 0.21, 5.34], "N26": [8.85, 6.24, 7.53], "N27": [10.48, 2.3, 5.57], "N28": [8.78, 1.52, 8.12], "N29": [8.35, 6.68, 4.36], "N30": [3.2, 0.76, 8.81], "N31": [2.04, 1.33, 0.42], "N32": [7.31, 10.53, 1.84], "N33": [10.16, 8.44, 5.83], "N34": [1.06, 0.19, 6.83], "N35": [1.49, 5.61, 3.24], "N36": [4.04, 6.52, 1.69], "N37": [0.43, 5.0, 10.42], "N38": [5.37, 7.15, 4.33], "N39": [10.44, 2.09, 10.45], "N40": [3.53, 3.65, 1.97], "N41": [6.86, 6.54, 2.11], "N42": [10.54, 3.8, 8.13], "N43": [7.3, 8.27, 6.18], "N44": [0.49, 6.99, 7.58], "N45": [6.46, 5.39, 5.93], "N46": [9.54, 5.72, 2.01], "N47": [3.12, 4.54, 4.73], "N48": [3.68, 8.89, 10.78], "N49": [2.29, 3.32, 9.22], "N50": [8.63, 10.54, 10.34], "N51": [7.07, 4.43, 8.45], "N52": [9.64, 9.11, 8.41], "N53": [4.94, 8.86, 2.1], "N54": [4.69, 2.59, 10.42], "N55": [8.99, 0.14, 5.95], "N56": [4.15, 0.78, 2.23], "N57": [5.3, 2.98, 5.49], "N58": [2.66, 7.0, 5.89], "N59": [3.76, 9.32, 4.57], "N60": [6.28, 6.78, 8.38], "N61": [2.3, 9.06, 2.24], "N62": [4.75, 8.52, 6.75], "N63": [8.3, 3.71, 0.99], "N64": [0.56, 10.64, 4.13], "Si65": [5.8, 1.62, 9.67], "Si66": [0.72, 9.53, 2.73], "Si67": [7.63, 9.87, 5.49], "Si68": [2.42, 4.09, 3.21], "Si69": [3.72, 9.75, 2.94], "Si70": [2.12, 7.3, 7.59], "Si71": [2.7, 9.78, 9.67], "Si72": [0.77, 0.85, 11.01], "Si73": [4.17, 4.9, 0.93], "Si74": [7.39, 2.81, 8.03], "Si75": [10.58, 10.13, 5.98], "Si76": [6.89, 6.89, 5.23], "Si77": [8.92, 1.62, 9.87], "Si78": [9.34, 8.07, 4.35], "Si79": [0.84, 3.38, 6.35], "Si80": [9.26, 5.02, 0.46], "Si81": [5.87, 5.29, 7.54], "Si82": [10.4, 5.42, 7.49], "Si83": [5.35, 7.23, 2.63], "Si84": [7.79, 5.95, 8.82], "Si85": [7.97, 2.89, 2.5], "Si86": [0.63, 3.56, 9.45], "Si87": [6.81, 3.87, 5.22], "Si88": [6.26, 8.34, 7.6], "Si89": [1.91, 5.74, 4.95], "Si90": [9.7, 7.76, 7.34], "Si91": [5.56, 1.5, 6.33], "Si92": [8.32, 10.19, 8.65], "Si93": [6.71, 3.36, 0.37], "Si94": [8.81, 0.06, 2.5], "Si95": [3.34, 4.7, 8.97], "Si96": [7.46, 9.94, 11.36], "Si97": [8.1, 5.7, 3.0], "Si98": [3.16, 2.06, 9.98], "Si99": [0.45, 6.52, 2.19], "Si100": [6.74, 6.39, 0.4], "Si101": [1.89, 6.0, 10.43], "Si102": [9.05, 1.78, 6.37], "Si103": [2.88, 2.01, 1.82], "Si104": [3.81, 3.69, 6.05], "Si105": [0.2, 1.76, 3.68], "Si106": [4.66, 10.0, 5.84], "Si107": [2.61, 1.06, 7.12], "Si108": [0.65, 9.73, 8.48], "Si109": [2.79, 7.73, 1.17], "Si110": [4.08, 7.78, 5.33], "Si111": [5.81, 0.81, 1.54], "Pd112": [4.95, 8.96, 0.35]}}, "gap_in_hse06_ev": 4.44, "gap_in_r2scan_ev": 3.48, "levels": [{"charges": "+1/0", "above_valence_edge_in_hse06_ev": 0.16, "below_conduction_edge_in_hse06_ev": 4.27, "above_valence_edge_in_r2scan_ev": -0.28, "notes_on_hse06": ["Here a carrier lies mainly on the film's atoms beyond the defect's first neighbours at charge +1, in a trap that the film has anyway or that the defect made."]}, {"charges": "0/−1", "above_valence_edge_in_hse06_ev": 2.0, "below_conduction_edge_in_hse06_ev": 2.44, "above_valence_edge_in_r2scan_ev": 1.07}, {"charges": "−1/−2", "above_valence_edge_in_hse06_ev": 1.07, "below_conduction_edge_in_hse06_ev": 3.37, "above_valence_edge_in_r2scan_ev": 0.52}, {"charges": "−2/−3", "above_valence_edge_in_hse06_ev": 2.6, "below_conduction_edge_in_hse06_ev": 1.83, "above_valence_edge_in_r2scan_ev": 2.03}, {"charges": "0/−2", "above_valence_edge_in_hse06_ev": 1.53, "below_conduction_edge_in_hse06_ev": 2.9, "above_valence_edge_in_r2scan_ev": 0.79}], "vertical_levels": [{"from_charge": "0", "to_charge": "−1", "above_valence_edge_in_hse06_ev": 3.26, "below_conduction_edge_in_hse06_ev": 1.18}, {"from_charge": "−1", "to_charge": "−2", "above_valence_edge_in_hse06_ev": 1.99, "below_conduction_edge_in_hse06_ev": 2.45}, {"from_charge": "−2", "to_charge": "−3", "above_valence_edge_in_hse06_ev": 4.12, "below_conduction_edge_in_hse06_ev": 0.32}, {"from_charge": "−3", "to_charge": "−2", "above_valence_edge_in_hse06_ev": 1.73, "below_conduction_edge_in_hse06_ev": 2.71}], "u_by_charge_in_hse06_ev": {"−2": 1.53}, "states_in_hse06": [{"charge": "+1", "unpaired_electrons": 1, "carriers": "some trapped elsewhere in the film", "lowest_of_the_charges_tried_at_fermi_levels": "below 0.16 eV", "formation_energy_in_r2scan_ev": 5.32, "correction_included_in_hse06_ev": 0.34, "bonds_of_the_added_Pd": "N at 2.04, N at 2.04, N at 2.12, N at 2.18, Si at 2.46 Å", "new_bonds_between_anions": ["N36–N53 at 1.55 Å"], "atoms_with_most_spin": [{"atom": "N14", "spin": 0.57, "from_the_added_atom_angstrom": 4.2, "bonds": "Si at 1.76, Si at 1.77, Si at 1.80 Å"}, {"atom": "N44", "spin": 0.2, "from_the_added_atom_angstrom": 6.0, "bonds": "Si at 1.67, Si at 1.68, Si at 1.73 Å"}, {"atom": "N8", "spin": 0.13, "from_the_added_atom_angstrom": 3.6, "bonds": "Si at 1.70, Si at 1.74, Si at 1.76 Å"}], "other_minima": [{"uncorrected_energy_over_this_in_hse06_ev": 0.63, "unpaired_electrons": 1, "carriers": "on or beside the defect"}, {"uncorrected_energy_over_this_in_hse06_ev": 0.64, "unpaired_electrons": 3}, {"uncorrected_energy_over_this_in_hse06_ev": 0.93, "unpaired_electrons": 3}, {"uncorrected_energy_over_this_in_hse06_ev": 0.96, "unpaired_electrons": 3}], "unpaired_electrons_tried_in_either_method": [1, 3, 5], "starts": {"HSE06": 7, "r²SCAN": 42}, "largest_force_ev_per_angstrom": 0.037, "relaxed_positions_of_atoms_that_moved_over_0.15_angstrom": {"N1": [5.84, 11.11, 11.26], "N5": [6.57, 9.22, 8.85], "N6": [8.39, 6.01, 10.39], "N8": [3.53, 5.32, 10.45], "N10": [7.49, 8.43, 11.07], "N11": [2.02, 8.94, 8.19], "N12": [4.22, 4.58, 7.42], "N15": [5.87, 4.72, 0.26], "N20": [7.62, 2.67, 6.17], "N25": [6.25, 0.11, 5.49], "N28": [8.87, 1.89, 8.11], "N32": [7.18, 10.56, 2.11], "N34": [0.92, 0.29, 6.87], "N36": [4.42, 7.58, 1.42], "N40": [3.44, 3.55, 1.75], "N48": [3.57, 8.92, 10.48], "N50": [8.5, 10.61, 10.48], "N52": [9.54, 8.9, 8.62], "N54": [4.62, 2.79, 10.39], "N60": [6.25, 6.61, 8.31], "N61": [2.31, 9.23, 2.17], "N63": [8.48, 3.72, 1.1], "Si65": [5.88, 1.73, 9.8], "Si70": [2.16, 7.44, 7.44], "Si71": [2.63, 9.85, 9.53], "Si73": [4.3, 4.03, 0.33], "Si83": [5.61, 7.31, 2.73], "Si84": [7.77, 5.79, 8.76], "Si88": [6.15, 8.18, 7.63], "Si92": [8.13, 9.23, 9.55], "Si93": [6.96, 3.37, 0.42], "Si95": [3.25, 4.72, 8.82], "Si96": [7.25, 10.14, 11.6], "Si108": [0.5, 9.78, 8.49], "Si109": [2.75, 8.1, 0.93], "Si111": [5.77, 0.94, 1.61], "Pd112": [5.26, 8.08, -0.47]}}, {"charge": "0", "unpaired_electrons": 0, "carriers": "on or beside the defect", "lowest_of_the_charges_tried_at_fermi_levels": "above 0.16 eV and below 1.53 eV", "formation_energy_in_r2scan_ev": 5.04, "bonds_of_the_added_Pd": "N at 2.04, N at 2.04, N at 2.12, N at 2.17, Si at 2.46 Å", "new_bonds_between_anions": ["N36–N53 at 1.55 Å"], "unpaired_electrons_tried_in_either_method": [0, 2, 4], "starts": {"HSE06": 1, "r²SCAN": 30}, "largest_force_ev_per_angstrom": 0.038, "relaxed_positions_of_atoms_that_moved_over_0.15_angstrom": {"N1": [5.85, 11.09, 11.26], "N5": [6.56, 9.22, 8.86], "N6": [8.39, 6.0, 10.39], "N8": [3.54, 5.26, 10.54], "N10": [7.5, 8.42, 11.07], "N11": [2.01, 8.91, 8.21], "N15": [5.88, 4.69, 0.28], "N20": [7.62, 2.68, 6.17], "N25": [6.24, 0.11, 5.49], "N28": [8.87, 1.89, 8.1], "N32": [7.19, 10.56, 2.11], "N34": [0.92, 0.27, 6.86], "N36": [4.42, 7.58, 1.43], "N40": [3.49, 3.52, 1.82], "N48": [3.58, 8.95, 10.5], "N50": [8.51, 10.6, 10.48], "N52": [9.5, 8.92, 8.58], "N54": [4.64, 2.75, 10.43], "N60": [6.24, 6.61, 8.32], "N61": [2.31, 9.23, 2.18], "N63": [8.49, 3.71, 1.1], "Si65": [5.89, 1.72, 9.8], "Si71": [2.62, 9.84, 9.53], "Si73": [4.3, 4.0, 0.38], "Si83": [5.6, 7.3, 2.74], "Si84": [7.77, 5.79, 8.76], "Si88": [6.15, 8.18, 7.63], "Si92": [8.13, 9.23, 9.54], "Si93": [6.97, 3.36, 0.42], "Si96": [7.27, 10.14, 11.59], "Si108": [0.5, 9.75, 8.48], "Si109": [2.75, 8.09, 0.93], "Pd112": [5.26, 8.07, -0.46]}}, {"charge": "−1", "unpaired_electrons": 1, "carriers": "on or beside the defect", "formation_energy_in_r2scan_ev": 6.11, "correction_included_in_hse06_ev": 0.01, "bonds_of_the_added_Pd": "N at 1.96, N at 2.09, N at 2.19, N at 2.20, N at 2.26 Å", "atoms_with_most_spin": [{"atom": "Pd112", "spin": 0.46}, {"atom": "N1", "spin": 0.27, "from_the_added_atom_angstrom": 2.2, "bonds": "Si at 1.77, Si at 1.77, Si at 1.82, Pd at 2.20 Å"}], "other_minima": [{"uncorrected_energy_over_this_in_hse06_ev": -0.1, "unpaired_electrons": 1, "carriers": "some trapped elsewhere in the film"}, {"uncorrected_energy_over_this_in_hse06_ev": 0.18, "unpaired_electrons": 1}, {"uncorrected_energy_over_this_in_hse06_ev": 0.6, "unpaired_electrons": 3, "carriers": "some trapped elsewhere in the film"}], "unpaired_electrons_tried_in_either_method": [1, 3], "starts": {"HSE06": 4, "r²SCAN": 45}, "largest_force_ev_per_angstrom": 0.026, "relaxed_positions_of_atoms_that_moved_over_0.15_angstrom": {"N1": [6.01, 11.03, 11.19], "N5": [6.54, 9.3, 8.83], "N6": [8.44, 6.04, 10.38], "N10": [7.54, 8.47, 11.04], "N20": [7.69, 2.79, 6.15], "N28": [8.87, 1.93, 8.09], "N32": [7.28, 10.65, 2.09], "N52": [9.51, 8.91, 8.57], "N53": [5.0, 8.79, 1.96], "Si69": [3.81, 9.72, 2.81], "Si88": [6.13, 8.22, 7.63], "Si92": [8.12, 9.27, 9.48], "Si96": [7.49, 10.17, 11.63], "Si100": [6.92, 6.39, 0.4], "Pd112": [5.26, 8.66, -0.21]}}, {"charge": "−2", "unpaired_electrons": 0, "carriers": "on or beside the defect", "lowest_of_the_charges_tried_at_fermi_levels": "above 1.53 eV and below 2.60 eV", "formation_energy_in_r2scan_ev": 6.63, "correction_included_in_hse06_ev": 0.48, "bonds_of_the_added_Pd": "N at 2.04, N at 2.05, N at 2.17, N at 2.25, Si at 2.42 Å", "unpaired_electrons_tried_in_either_method": [0, 2], "starts": {"HSE06": 2, "r²SCAN": 34}, "largest_force_ev_per_angstrom": 0.016, "relaxed_positions_of_atoms_that_moved_over_0.15_angstrom": {"N1": [5.92, 11.02, 11.25], "N3": [1.53, 6.9, 0.75], "N4": [6.51, 2.27, 1.91], "N5": [6.57, 9.24, 8.81], "N6": [8.35, 5.97, 10.42], "N8": [3.56, 5.23, 10.52], "N10": [7.57, 8.46, 11.0], "N11": [2.03, 8.88, 8.24], "N15": [5.89, 4.62, 0.37], "N20": [7.61, 2.71, 6.15], "N25": [6.23, 0.11, 5.49], "N28": [8.88, 1.97, 8.08], "N32": [7.51, 10.64, 1.89], "N36": [4.42, 7.23, 1.4], "N40": [3.44, 3.55, 1.81], "N42": [10.68, 3.87, 8.13], "N48": [3.6, 8.9, 10.55], "N51": [6.98, 4.34, 8.34], "N52": [9.53, 8.88, 8.55], "N53": [5.39, 9.42, 2.59], "N56": [4.07, 0.88, 2.37], "N59": [3.64, 9.33, 4.68], "N60": [6.24, 6.62, 8.31], "N63": [8.46, 3.66, 1.14], "Si65": [5.92, 1.68, 9.84], "Si69": [3.8, 9.84, 3.05], "Si73": [4.3, 3.99, 0.4], "Si77": [8.94, 1.63, 9.72], "Si83": [5.58, 7.68, 2.6], "Si84": [7.75, 5.79, 8.79], "Si88": [6.15, 8.18, 7.61], "Si92": [8.13, 9.21, 9.46], "Si93": [6.93, 3.24, 0.52], "Si96": [7.43, 10.17, 11.49], "Si109": [2.91, 7.97, 1.02], "Si111": [5.81, 0.58, 1.74], "Pd112": [5.3, 8.07, -0.4]}}, {"charge": "−3", "unpaired_electrons": 1, "carriers": "on or beside the defect", "lowest_of_the_charges_tried_at_fermi_levels": "above 2.60 eV", "formation_energy_in_r2scan_ev": 8.66, "correction_included_in_hse06_ev": 1.3, "bonds_of_the_added_Pd": "N at 2.05, N at 2.08, Si at 2.39, N at 2.51, N at 2.54 Å", "atoms_with_most_spin": [{"atom": "Pd112", "spin": 0.58}, {"atom": "N53", "spin": 0.12, "from_the_added_atom_angstrom": 2.5, "bonds": "Si at 1.68, Si at 1.68, Pd at 2.54 Å"}, {"atom": "N5", "spin": 0.12, "from_the_added_atom_angstrom": 2.5, "bonds": "Si at 1.64, Si at 1.66, Pd at 2.51 Å"}], "other_minima": [{"uncorrected_energy_over_this_in_hse06_ev": 0.31, "unpaired_electrons": 1}], "unpaired_electrons_tried_in_either_method": [1, 3], "starts": {"HSE06": 2, "r²SCAN": 21}, "largest_force_ev_per_angstrom": 0.04, "relaxed_positions_of_atoms_that_moved_over_0.15_angstrom": {"N1": [5.92, 11.07, 11.2], "N5": [6.76, 9.37, 8.63], "N6": [8.37, 6.03, 10.37], "N10": [7.65, 8.48, 11.01], "N20": [7.66, 2.76, 6.15], "N28": [8.89, 1.94, 8.09], "N32": [7.26, 10.63, 2.04], "N48": [3.57, 8.77, 10.68], "N50": [8.57, 10.66, 10.43], "N52": [9.6, 8.92, 8.59], "N54": [4.66, 2.7, 10.3], "Si92": [8.19, 9.3, 9.47], "Si96": [7.36, 10.15, 11.56], "Pd112": [5.34, 8.23, -0.33]}}]}